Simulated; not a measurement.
{"formula": "Cu6Au12Ge", "space_group": "R-3", "property": "plasma frequency and Fermi velocity", "method": {"name": "r²SCAN", "program": "The DFT code and BoltzTraP2 26.3.1", "known_error": "In our tests on 28 metals, its plasma frequencies missed the measured ones by 13% in the median and were mostly too high, most of all in the magnets Fe and FeSn, at 1.7 and 2.6 times the measured."}, "notes": ["BoltzTraP2 interpolated the bands from 2754 irreducible k-points. The sums over the Fermi surface are at 300 K, without spin–orbit coupling. The plasma frequency is Drude's, unscreened. All electrons are taken to have one mean free path λ, which isn't calculated. Correlations that make electrons heavier are left out."], "structure": {"cell": {"a": 12.307, "c": 6.868}, "sites": [["Cu", "18f", 0.0319, 0.2828, 0.3299], ["Au", "18f", 0.0025, 0.1389, 0.6614], ["Au", "18f", 0.0624, 0.5571, 0.6715], ["Ge", "3a", 0, 0, 0]], "relaxed_in": "r²SCAN", "starting_structure": "a calculated one from the Alexandria database"}, "values": {"plasma_frequency_eV": 5.09, "rms_fermi_velocity_1e5_m_per_s": 7.44, "resistivity_times_mean_free_path_1e-16_ohm_m2": 15.0, "lowest_plasma_frequency_eV": 4.61, "highest_plasma_frequency_eV": 5.32, "resistivity_times_mean_free_path_along_best_axis_1e-16_ohm_m2": 13.9, "resistivity_times_mean_free_path_along_worst_axis_1e-16_ohm_m2": 17.8}, "ground_state": {"method": "r²SCAN", "program": "dft", "energy_above_hull_meV_per_atom": 62, "magnetic_order": "none"}, "notes_on_the_results": {"notes": ["The plasma frequency is 5.32 eV in the ab plane and 4.61 along c, with a root mean square of 5.09. On their own k-mesh, these sums have 0.28 states per eV and atom at the Fermi level.", "The resistivity times λ is 13.9 × 10⁻¹⁶ Ω m² in the ab plane and 17.8 along c, with a harmonic mean of 15.0."]}, "run_times": {"this_property": ["r²SCAN single point with band energies, 15 runs (19 atoms, 175 k-points): from 29 s (bands at 134 k-points) to 5.1 min (bands at 320 k-points) on 16 vCPUs (Intel Xeon), summing to 25 min.", "BoltzTraP2, band interpolation and Boltzmann transport, 5 runs (19 atoms): from 6 s (6 bands, 50 irreducible k-points) to 52 s (8 bands, 2,754 irreducible k-points) on 4 vCPUs (AMD EPYC), summing to 96 s.", "Together these used 6.7 vCPU-hours."]}}